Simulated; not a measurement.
{"reaction": "[TeF₄(H₂O)] + F⁻ ⇌ [TeF₅(H₂O)]⁻", "what": "Binding of F⁻, to give Te(IV) with 5 × fluoride, at a net charge of −1", "ligand": {"name": "fluoride", "as_a_neutral_molecule": "HF", "SMILES_without_its_movable_protons,_and_with_its_donors_numbered": "[F-:1]"}, "about": "An equilibrium in water at 25 °C and infinite dilution, of the sort that decides what wet etches, cleans and polishes dissolve and keep in solution. A complex here has one central atom, and is given in its lowest form found, with whatever number of bound waters that has. Ions and ligands are crossed to fill series, so many of these species would really precipitate, polymerise or react further, or form too slowly to be seen, and none of that is considered.", "series": ["Binding of F⁻, to give M(IV) with 5 × fluoride, at a net charge of −1", "Binding of L, with a charge of −1, to give Te(IV) with 5 × L, at a net charge of −1", "Binding of F⁻, to give Te(IV) with n × fluoride, at a net charge of +4 − n"], "method": {"solvent": "There are two models of the water, both inside a continuum. The fuller one gives each solute 12 explicit outer waters, beyond any that are bound to its centre. The other has no outer waters. The continuum has no hydrogen bonds, and hydrates small or highly charged ions too weakly, so without outer waters a reaction that neutralises charge is often too favourable by many powers of ten.", "structures": "The learned potential OrbMol-v2, with a cheap continuum and corrections from DFT, searched the number of bound waters, the donors, the protons' places, the shape and the conformation. The lowest forms were then relaxed in B3LYP-D4 by PySCF, in C-PCM water with SMD's radii, with def2-SVP on H to F, def2-TZVP on heavier atoms (less the main groups' f functions), and diffuse functions on N, chalcogens and halogens. They were ranked by their free energy in ωB97M-V, the main method, less 8 kJ/mol for each bound water, which is our estimate of its gain from outer waters. The lowest was given outer waters, as were any close second and any likely form with one or two more bound waters, which may last only among outer ones. The lowest of those was then taken, by that method and the potential's vibrations, or by DFT's own where those were in doubt. It's used in every method. The model with no outer waters uses the form from which that cluster was begun, which needn't be its own lowest. Except under its clusters, a species is described below as it is with no outer waters.", "outer_waters": "The learned potential searched about 250 arrangements of the outer waters on that form, and B3LYP-D4 relaxed the whole of the likeliest cluster in which the solute keeps its protons and ligands. Its vibrations are from one-sided differences of DFT's forces, less the potential's estimate of their anharmonic error. A solute X has the chemical potential of X(H₂O)₁₂, less that of (H₂O)₁₂ at a twelfth of the liquid's concentration. One minimum so stands for the liquid's many arrangements. Bound waters may come off as it relaxes, which leaves more than 12 outer ones, and those further ones are subtracted at water's own chemical potential. The solute's conformation isn't searched again among the waters, so it may keep an inner hydrogen bond that they would really open. A free ligand, or an ion with only water's ligands, usually has the mean of two or three independent searches. Any CCSD(T) value with outer waters is ωB97M-V's, plus what CCSD(T) changes in the reaction without them, in which each proton is for this counted as H₃O⁺ less H₂O. There is none if a species has another form among the waters.", "free_energies": "All methods share the terms for nuclear motion: a rigid rotor with B3LYP-D4's unscaled harmonic vibrations, from differences of its forces, with Grimme's free-rotor entropy for modes under about 100 cm⁻¹. Small imaginary wavenumbers, which waters' nearly free turns often give, count as real. The terms include the spin's multiplicity and the symmetry number, which for a complex and its clusters is that of its donors on the nearest ideal polyhedron, halved if it's chiral and its ligand isn't. A linear complex has the whole molecule's, if that is larger. Other forms, conformers and orbital degeneracy aren't counted. Solutes are at 1 mol/L, and water is the pure liquid.", "energies": "Final energies are single points by PySCF, in the def2-TZVPD basis with density fitting, in SMD's continuum of water at 25 °C, with SMD18's radii for Br and I and at least 2 Å for each metal. Elements past Kr have def2's scalar-relativistic core potentials, and there is no other relativity, no spin–orbit coupling and no counterpoise correction. The second continuum is C-PCM, with 1.2 times the van der Waals radii (1.32 Å for H, and at least 2.4 Å for metals) and no surface tensions. The values in a vacuum are on the same structures. There most ions with two or more negative charges don't bind their last electrons, which only the basis holds in. CCSD(T) is a composite estimate of its basis limit in a vacuum, with ωB97M-V's solvation energy added: Hartree–Fock in quadruple zeta, MP2's correlation extrapolated from triple and quadruple zeta (both by PySCF), and Psi4's DLPNO-CCSD(T) less its local MP2 in triple zeta, with its normal cut-offs, but for a tight one on pairs and looser ones on triples. The bases are jun-cc-pV(n+d)Z for H, B to F and Al to Cl, cc-pwCVnZ for the d block, and aug-cc-pwCVnZ less its highest diffuse shell for the heavier p block, with core potentials from Cu on. The d block's outer cores and the heavier p block's d shells are correlated, and other cores are frozen. On 14 small reactions of ours, the local approximation was 0.014 eV (0.6% of their mean size) from canonical CCSD(T) on average, and at most 0.04 eV (3%), and bound every complex a little too weakly.", "water": "With outer waters, a water molecule's chemical potential is the step from (H₂O)₁₂ to (H₂O)₁₃, by the means of about 16 searches of each. Without them, it's that of one molecule in the continuum, at 55.34 mol/L.", "properties": "Charges, spins and Wiberg's bond orders are of ωB97M-V's orbitals in SMD, in intrinsic atomic orbitals that are built on the free atoms' Hartree–Fock orbitals. The frontier levels are that calculation's too, where the lowest empty one is often a diffuse state, and the dipole is about the centre of mass.", "tests": "Of 464 species that were searched again with twice the starts, 13 came out over 14 kJ/mol lower with outer waters, which is 2.5 powers of ten in a constant, and 13 as much higher. The largest fall was 25 kJ/mol. Of 925 searches of outer waters on ions that had several, 1 ended over 25 kJ/mol above their middle one, or the lower of two. Such a stray is left out, but wouldn't be noticed in a complex with a ligand, which nearly always has only one. In 189 reactions with no outer waters, ωB97M-V/def2-QZVPPD was 2.9 kJ/mol from the main method on average (4.2% of their free energies' mean size). In 189 reactions with no outer waters, ωB97M-V by Psi4 was 0.9 kJ/mol from the main method on average (1.3% of their free energies' mean size).", "runs": "The runs below include those on rival forms, whose warnings needn't apply to the forms that are used."}, "results": [{"model": "with 12 outer waters", "equation": "[TeF₄(H₂O)] + F⁻ ⇌ [TeF₅(H₂O)]⁻", "known_error": "Against 553 binding constants that were measured, or follow from measured constants, ωB97M-V's values with 12 outer waters were 2.5 powers of ten off on average (50% of their mean size), with a mean error of +1.8. The other methods' average misses were: PBE0-D3(BJ) 3.3, r²SCAN-D4 2.9, CCSD(T) 2.5 (on 131). Between like-charged cases that differ only in the ion or the ligand, the 2741 changes were off by 67% of their measured mean size, and 92% of the 1754 of a power of ten or more had the right sign. Within one oxidation state, the 2708 changes were off by 67% of their measured mean size, and 92% of the 1736 of a power of ten or more had the right sign. The check of ωB97M-V, whose marks were 2 powers of ten, 50% and 85%, was missed. For the 270 with a ligand that we class, like this one, as binding by one donor, the mean error was +0.3, with a standard deviation of 1.9. For the 16 with this case's charges, the mean error was −0.1, with a standard deviation of 2.0. For the 44 with this ligand, the mean error was +0.1, with a standard deviation of 1.5. Too few have this ion to give an error for those.", "scatter": "Independent searches of one solute's outer waters scatter by about 6 kJ/mol, which here is a standard deviation of about 1.5 in the value.", "log₁₀ K of binding": {"ωB97M-V": 1.9, "PBE0-D3(BJ)": -0.8, "r²SCAN-D4": 0.4}, "agreement": "The 3 methods differ in sign, and span 2.7, or 142% of ωB97M-V's value. They share the structures and the model of the water, whose errors aren't in that spread."}, {"model": "with no outer waters", "equation": "[TeF₄(H₂O)] + F⁻ ⇌ [TeF₅]⁻ + H₂O", "known_error": "Against 553 binding constants that were measured, or follow from measured constants, ωB97M-V's values with no outer waters were 9.3 powers of ten off on average (185% of their mean size), with a mean error of +9.3. The other methods' average misses were: PBE0-D3(BJ) 10.0, r²SCAN-D4 10.1, LC-ωPBE-D3(BJ) 10.4, CCSD(T) 9.1 (on 188). Between like-charged cases that differ only in the ion or the ligand, the 2741 changes were off by 121% of their measured mean size, and 93% of the 1754 of a power of ten or more had the right sign. Within one oxidation state, the 2708 changes were off by 120% of their measured mean size, and 93% of the 1736 of a power of ten or more had the right sign. The check of ωB97M-V, whose marks were 2 powers of ten, 50% and 85%, was missed. For the 270 with a ligand that we class, like this one, as binding by one donor, the mean error was +6.9, with a standard deviation of 5.1. For the 16 with this case's charges, the mean error was +8.7, with a standard deviation of 4.2. For the 44 with this ligand, the mean error was +14.4, with a standard deviation of 3.7. Too few have this ion to give an error for those.", "log₁₀ K of binding": {"ωB97M-V": 20.5, "PBE0-D3(BJ)": 20.5, "r²SCAN-D4": 21.5, "LC-ωPBE-D3(BJ)": 20.2, "CCSD(T)": 21.5}, "agreement": "The 5 methods agree in sign, and span 1.3, or 6% of ωB97M-V's value. They share the structures and the model of the water, whose errors aren't in that spread.", "in_another_continuum": {"ωB97M-V in C-PCM": 23.5}}], "free_energy's_parts_kJ_per_mol": {"ωB97M-V energy in a vacuum": -329.0, "ωB97M-V SMD solvation": 208.5, "B3LYP-D4 nuclear motion, with spin and symmetry": 3.8, "total with no outer waters": -116.7, "ωB97M-V change to the model with outer waters": 106.0, "total with 12 outer waters": -10.7}, "species": [{"species": "[TeF₄(H₂O)]", "spin": "singlet", "coordination_number": 5, "shape": "distorted square pyramidal", "opposite_each_other": ["F and F", "F and H₂O"], "bonds_to_the_centre": [{"donor": "F", "B3LYP-D4_lengths_Å": [1.927, 1.959, 2.014, 2.014], "ωB97M-V_bond_orders": [0.59, 0.56, 0.49, 0.49]}, {"donor": "H₂O", "B3LYP-D4_lengths_Å": [2.398], "ωB97M-V_bond_orders": [0.25]}], "ωB97M-V_charges_e": {"Te": 2.36, "F, on average": -0.63, "H₂O": 0.16}, "most_positive_proton": {"on": "O", "ωB97M-V_charge_e": 0.443, "B3LYP-D4_bond_length_Å": 0.975}, "ωB97M-V_levels_eV": {"highest filled": -11.383, "lowest empty": 0.107}, "ωB97M-V_dipole_D": 9.78, "ωB97M-V_SMD_solvation_energy_kJ_per_mol": -114.0, "CCSD_T1_diagnostic": 0.0157, "B3LYP-D4_zero_point_energy_kJ_per_mol": 82.5, "symmetry_number": 1, "searched": {"relaxations by the learned potential": 176, "constitutions ranked by DFT": 6, "forms that DFT began to relax": 9}, "other_forms": [{"form": "[TeF₄(H₂O)₂]", "spin": "singlet", "shape": "octahedral", "donors": {"F": 4, "H₂O": 2}, "free_energy_above_it_with_no_outer_waters_kJ_per_mol": {"ωB97M-V": 13.8, "PBE0-D3(BJ)": 12.4, "r²SCAN-D4": 10.6, "LC-ωPBE-D3(BJ)": 17.0}}], "forms_compared_with_outer_waters": {"about": "Each is from its own search, and as DFT left it. Their free energies are by ωB97M-V and the learned potential's vibrations, and are unsure by about 10 kJ/mol. ", "forms": [{"form": "[TeF₄(H₂O)]", "spin": "singlet", "shape": "square pyramidal", "donors": {"F": 4, "H₂O": 1}, "free_energy_kJ_per_mol": 0}, {"form": "[TeF₄(H₂O)₂]", "spin": "singlet", "shape": "octahedral", "donors": {"F": 4, "H₂O": 2}, "free_energy_kJ_per_mol": 33}]}, "its_clusters_with_outer_waters": [{"hydrogen_bonds_given_to_the_outer_waters": 2, "hydrogen_bonds_taken_from_them": 3, "ωB97M-V_charge_on_them_e": 0.15, "B3LYP-D4_bonds_to_the_centre_Å": {"F": [1.938, 2.003, 2.035, 2.041], "H₂O": [2.174]}, "ωB97M-V_chemical_potential_less_that_with_no_outer_waters_kJ_per_mol": -1.3}]}, {"species": "F⁻", "spin": "singlet", "ωB97M-V_most_negative_donor's_charge_e": -1.0, "ωB97M-V_levels_eV": {"highest filled": -10.196, "lowest empty": 3.901}, "ωB97M-V_dipole_D": 0.0, "ωB97M-V_SMD_solvation_energy_kJ_per_mol": -358.7, "CCSD_T1_diagnostic": 0.0207, "B3LYP-D4_zero_point_energy_kJ_per_mol": 0.0, "symmetry_number": 1, "its_clusters_with_outer_waters": [{"hydrogen_bonds_given_to_the_outer_waters": 0, "hydrogen_bonds_taken_from_them": 5, "ωB97M-V_charge_on_them_e": -0.36, "ωB97M-V_chemical_potential_less_that_with_no_outer_waters_kJ_per_mol": -73.5}, {"hydrogen_bonds_given_to_the_outer_waters": 0, "hydrogen_bonds_taken_from_them": 4, "ωB97M-V_charge_on_them_e": -0.35, "ωB97M-V_chemical_potential_less_that_with_no_outer_waters_kJ_per_mol": -68.4}, {"hydrogen_bonds_given_to_the_outer_waters": 0, "hydrogen_bonds_taken_from_them": 4, "ωB97M-V_charge_on_them_e": -0.33, "ωB97M-V_chemical_potential_less_that_with_no_outer_waters_kJ_per_mol": -70.5}]}, {"species": "[TeF₅]⁻", "spin": "singlet", "coordination_number": 5, "shape": "distorted square pyramidal", "bonds_to_the_centre": [{"donor": "F", "B3LYP-D4_lengths_Å": [1.943, 2.032, 2.032, 2.034, 2.034], "ωB97M-V_bond_orders": [0.55, 0.47, 0.47, 0.47, 0.47]}], "ωB97M-V_charges_e": {"Te": 2.32, "F, on average": -0.66}, "ωB97M-V_levels_eV": {"highest filled": -10.685, "lowest empty": 0.639}, "ωB97M-V_dipole_D": 5.01, "ωB97M-V_SMD_solvation_energy_kJ_per_mol": -233.4, "CCSD_T1_diagnostic": 0.016, "B3LYP-D4_zero_point_energy_kJ_per_mol": 22.5, "symmetry_number": 4, "searched": {"relaxations by the learned potential": 176, "constitutions ranked by DFT": 4, "forms that DFT began to relax": 8}, "B3LYP-D4_harmonic_wavenumbers_cm⁻¹": "140 140 162 201 224 291 291 422 422 436 468 562", "B3LYP-D4_atoms_Å": "Te 0.000 0.000 0.000; F -0.015 -1.448 1.426; F -0.606 1.317 -1.426; F -1.900 -0.410 -0.002; F -0.612 1.329 1.413; F -0.009 -1.460 -1.414", "its_clusters_with_outer_waters": [{"its_form_in_this_cluster": {"form": "[TeF₅(H₂O)]⁻", "spin": "singlet", "shape": "octahedral", "donors": {"F": 5, "H₂O": 1}}, "hydrogen_bonds_given_to_the_outer_waters": 2, "hydrogen_bonds_taken_from_them": 6, "ωB97M-V_charge_on_them_e": -0.15, "B3LYP-D4_bonds_to_the_centre_Å": {"F": [1.953, 2.01, 2.059, 2.08, 2.124], "H₂O": [2.796]}, "ωB97M-V_chemical_potential_less_that_with_no_outer_waters_kJ_per_mol": 24.9}], "the_first_cluster's_B3LYP-D4_atoms_Å": "Te 0.000 0.000 0.000; F -0.597 -1.990 0.107; F -0.101 2.055 -0.071; F -1.914 0.237 0.309; F -0.066 0.068 2.121; F -0.609 0.034 -1.915; O 2.871 0.686 0.960; H 3.172 0.793 0.034; H 2.895 1.594 1.341; O 2.018 -1.266 -1.464; H 2.548 -1.837 -0.849; H 2.561 -0.474 -1.657; O 0.815 2.203 3.644; H 0.425 1.529 3.052; H 1.247 1.662 4.347; O 0.865 -2.665 -3.525; H 1.317 -2.166 -2.803; H 1.532 -3.287 -3.850; O 3.298 -2.970 0.249; H 2.508 -3.332 0.716; H 3.732 -2.426 0.941; O 1.008 -3.687 1.672; H 1.172 -3.073 2.421; H 0.396 -3.189 1.097; O 2.725 3.238 2.020; H 2.033 2.943 2.672; H 3.476 3.545 2.550; O 2.132 3.483 -0.764; H 1.260 3.056 -0.642; H 2.466 3.536 0.156; O 1.926 0.414 5.483; H 2.881 0.522 5.608; H 1.837 -0.373 4.895; O 4.026 -1.261 2.324; H 4.850 -1.014 2.768; H 3.710 -0.451 1.833; O 1.580 -1.616 3.566; H 1.014 -1.016 3.037; H 2.484 -1.508 3.185; O 3.328 1.216 -1.760; H 2.950 2.099 -1.511; H 4.227 1.389 -2.076; O -2.427 -2.734 2.116; H -1.821 -2.455 1.404; H -1.885 -3.313 2.673"}], "run_times": ["a search by a learned potential (OrbMol-v2, with a cheap continuum), with single points and forces by B3LYP-D4 in C-PCM water in PySCF, 2 runs (9 to 11 atoms): 88 to 116 s each on 8 vCPUs (AMD EPYC).", "relaxation of the likeliest forms by B3LYP-D4 in C-PCM water, in PySCF (11 atoms): 338 s on 8 vCPUs (Intel Xeon).", "a search by a learned potential (OrbMol-v2, with a cheap continuum), with single points by B3LYP-D4 in C-PCM water in PySCF (3 atoms): 18 s on 8 vCPUs (AMD EPYC).", "relaxation of the likeliest forms by B3LYP-D4 in C-PCM water, in PySCF, 2 runs (3 to 9 atoms): 17 to 474 s each on 4 vCPUs (AMD EPYC).", "vibrations by B3LYP-D4 in C-PCM water, in PySCF, 4 runs (3 to 11 atoms): 5 to 369 s each on 4 vCPUs (AMD EPYC, Intel Xeon).", "def2-TZVPD single points in PySCF, in four functionals in SMD water, and in ωB97M-V also in C-PCM and a vacuum, 8 runs (1 to 11 atoms): 8 to 217 s each on 4 vCPUs (AMD EPYC, Intel Xeon).", "a search of outer waters by a learned potential (OrbMol-v2, with a cheap continuum), 7 runs (37 to 47 atoms): 409 to 787 s each on 32 vCPUs (AMD EPYC, Intel Xeon).", "relaxation with outer waters by B3LYP-D4 in C-PCM water, in PySCF, 7 runs (37 to 47 atoms): 219 to 1,381 s each on 16 vCPUs (AMD EPYC).", "def2-TZVPD single points in PySCF, in three functionals in SMD water, 4 runs (42 to 47 atoms): 631 to 1,273 s each on 16 vCPUs (AMD EPYC).", "vibrations with outer waters by B3LYP-D4 in C-PCM water, in PySCF, 6 runs (37 to 45 atoms): 590 to 1,669 s each on 32 vCPUs (AMD EPYC, Intel Xeon).", "single point by B3LYP-D4 in C-PCM water, in PySCF (1 atoms): 10 s on 4 vCPUs (AMD EPYC).", "def2-TZVPD single points in PySCF, in three functionals in SMD water, 3 runs (37 atoms): 510 to 528 s each on 8 vCPUs (AMD EPYC).", "a search for forms with more bound waters by a learned potential (OrbMol-v2, with a cheap continuum), with single points by B3LYP-D4 in C-PCM water in PySCF (9 atoms): 31 s on 8 vCPUs (Intel Xeon)."]}